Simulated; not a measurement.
{"formula": "LiGaO2", "space_group": "Pna2_1", "property": "the band gap as a Kohn–Sham gap plus an explicit derivative discontinuity", "method": {"name": "the GLLB-SC potential, starting from the crystal as relaxed in r²SCAN", "program": "GPAW 26.7.0", "run_in": "GLLB-SC", "in_general": "Kuisma and colleagues' potential (2010) models exact exchange, and jumps when an electron is added. It runs self-consistently on the ground state's structure, in any antiferromagnetic order, without spin–orbit coupling. Against measured gaps (Tran and Blaha's list, 2017), at measured cells, ours err by 0.35 eV without bias for 29 common s–p semiconductors. They average 0.8 eV too high for 19 wide-gap insulators, and 0.9 too low for four copper(I) compounds. GPAW gives the levels and the discontinuity, and our own scripts find the band edges. Any check in JDFTx uses pseudopotentials from an atomic solver of our own, since it can't read GPAW's files."}, "values": {"band_gap_in_GLLB-SC_in_eV": 6.13, "excess_of_the_least_direct_gap_over_the_band_gap_in_GLLB-SC_in_eV": 0}, "structure": {"cell": {"a": 5.394, "b": 6.35, "c": 5.007}, "sites": [["Li", "4a", 0.0821, 0.1243, 0], ["Ga", "4a", 0.0828, 0.6261, -0.0042], ["O", "4a", 0.07, 0.6133, 0.6258], ["O", "4a", 0.0911, 0.1374, 0.6053]], "relaxed_in": "r²SCAN", "starting_structure": "a measured one from the Crystallography Open Database"}, "notes_on_the_results": {"notes": ["Band gap in GLLB-SC, by GPAW, on the structure that r²SCAN gave: 6.13 eV, direct, at Γ.", "The Kohn–Sham levels lie 4.35 eV apart, and the derivative discontinuity raises the empty ones by 1.78 eV.", "Band gap in r²SCAN itself, by our DFT code in the ground state: 3.97 eV, direct, at Γ."]}, "run_times": {"this_calculation": ["GPAW, GLLB-SC ground state and band-edge search (16 atoms, 54 k-points): 90 s on 16 vCPUs (AMD EPYC)."]}}